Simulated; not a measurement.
{"formula": "Pb2SnCl8", "space_group": "C2/m", "property": "refractive index and optical absorption", "method": {"name": "r²SCAN+rVV10 by independent particles, moved to HSE06's gap, without excitons, local fields, phonons or spin–orbit coupling", "program": "dft", "known_error": "In our tests on 54 crystals with direct gaps over 1.2 eV, it missed the refractive index measured below the gap by 3% on average, while Abbe numbers were about a quarter too high, and absorption near the edge was often only half the measured."}, "notes": ["If p, d or f levels of Pb form a band edge, spin–orbit coupling mixes them, which can brighten a weak or forbidden transition, though not one that parity forbids, and can shrink the spread between polarisations.", "The onsets share the error of HSE06's gap. In our tests on 150 semiconductors to which it gave 1 to 4 eV, HSE06 missed the measured gap by 0.3 eV on average, and was up to about 1 eV too narrow in ionic ones.", "In our tests on five halides of Tl or Pb, HSE06's gap with the coupling was 0.4 to 1.0 eV narrower than the measured one.", "Coordinates of k are in the reciprocal axes of the conventional cell.", "The remaining notes are on the crystal's structure and ground state.", "Without spin–orbit coupling, the gap in r²SCAN+rVV10 of a halide of Tl or Pb is typically about 10% too narrow.", "With spin–orbit coupling a gap in r²SCAN+rVV10 is usually too narrow, so it needn't be nearer the real one than the gap without."], "caution": "Some of these results are doubtful; see the notes after them.", "values": {"refractive_index_at_long_wavelengths": 2.03, "electronic_permittivity": 4.11, "refractive_index_at_589_nm": 2.1, "refractive_index_at_589_nm_by_polarisation": {"at 33° from c": 2.08, "along b": 2.09, "at 14° from a": 2.14}, "birefringence_at_long_wavelengths": 0.044, "birefringence_at_589_nm": 0.055, "abbe_number": 17, "onset_of_direct_absorption_at_1_per_μm_eV": 3.48, "onset_above_band_gap_eV": 0.03, "onset_of_direct_absorption_at_10_per_μm_eV": 3.8, "direct_absorption_at_589_nm_per_μm": 0, "efficiency_of_an_ideal_solar_cell_0.5_μm_thick_by_direct_absorption_percent": 1.4}, "structure": {"cell": {"a": 12.024, "b": 9.133, "c": 5.9, "beta": 109.42}, "sites": [["Pb", "4i", 0.3527, 0, 0.6506], ["Sn", "2a", 0, 0, 0], ["Cl", "4i", 0.1179, 0, 0.7483], ["Cl", "4i", 0.4076, 0, 0.1904], ["Cl", "8j", 0.1363, 0.1866, 0.255]], "relaxed_in": "r²SCAN+rVV10", "starting_structure": "a calculated one from the Alexandria database"}, "ground_state": {"method": "r²SCAN+rVV10", "program": "dft", "energy_above_hull_meV_per_atom": 32, "magnetic_order": "none"}, "notes_on_the_results": {"notes": ["Every transition is moved up by 0.69 eV, which makes the least direct gap 3.45 eV, as in HSE06. That is also its band gap.", "The transition across r²SCAN+rVV10's least direct gap, at a point near k = (0.03, 0.55, 0.48), is weak: its Kane energy 2|p|²/m is 0.27 eV, as a mean over polarisations. The first transition at that point whose mean Kane energy is 1 eV or more lies 1.73 eV higher.", "Some polarisation reaches 1 per μm at 3.45 eV, and at 3.59 eV all of them do, a spread of 0.14 eV. The first polarisation lies along b and the last along c, 90° apart.", "Up to 10 eV, the mean ε₂, smoothed by 0.1 eV, has peaks of 2.0 at 4.3 eV, 4.5 at 5.5 eV and 6.6 at 7.1 eV.", "Spin–orbit coupling, which is left out, narrows the least direct gap by 0.13 eV, and may move the onsets by as much.", "The remaining notes are on the crystal's structure and ground state.", "The crystal's strongest bonds, judged by their lengths, formed layers before its relaxation, and now form a three-dimensional network."]}, "run_times": {"this_property": ["HSE06 single point with band energies (11 atoms, 36 k-points, bands at 6 k-points): 22 s on 16 vCPUs (Intel Xeon).", "r²SCAN+rVV10 single point with independent-particle optics (11 atoms, 60 k-points, 104 bands, k·p interpolation between the k-points): 67 s on 4 vCPUs (Intel Xeon).", "r²SCAN+rVV10 single point with independent-particle optics (11 atoms, 60 k-points, 1 k-point for the optics, 24 empty bands): 35 s on 4 vCPUs (Intel Xeon).", "Together these used 13 vCPU-minutes."]}}